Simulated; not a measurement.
{"formula": "Ti6Al7", "space_group": "R-3m", "property": "magnetic moments under pressure", "method": {"name": "r²SCAN, from cells of slightly less and more volume with the shape and atoms relaxed, at 0 K", "program": "dft", "known_error": "In our tests of r²SCAN on three strongly magnetic metals, the net moment's fall with pressure was within 12% of the measured one in two of them, but three times too small in YFe₂, and in 29 crystals whose d ln m/d ln V was 1 or more, another meta-GGA found no magnetic order in half, and typically differed by a factor of two in the rest."}, "caution": "The crystal's structure or ground state is in some doubt; see the notes after the results.", "values": {"log_moment_slope_with_log_volume": 12.4, "hydrostatic_bulk_modulus_GPa": 114}, "structure": {"cell": {"a": 5.135, "c": 27.422}, "sites": [["Ti", "6c", 0, 0, 0.166], ["Ti", "6c", 0, 0, 0.3517], ["Ti", "6c", 0, 0, 0.4569], ["Al", "3a", 0, 0, 0], ["Al", "18h", 0.1642, 0.8358, 0.7448]], "relaxed_in": "r²SCAN", "starting_structure": "a calculated one from the Open Quantum Materials Database"}, "ground_state": {"method": "r²SCAN", "program": "dft", "energy_above_hull_meV_per_atom": 42, "magnetic_order": "antiferromagnetic", "kind_of_order_is_decided_in_this_method": false}, "notes_on_the_results": {"notes": ["With 2% less and more volume (steps of 0.02 in ln V), and the shape and atoms relaxed, in the same magnetic order, the pressure changes by +2.38 and −2.19 GPa, which is a bulk modulus of 114 GPa. Each 1% of volume changes a by 0.32% and c by 0.37%.", "The integral of the spin density's size, which is 0.21 μB per atom, changes by −25.74% when squeezed and by +23.94% when stretched, so d ln m/d ln V is 12.42.", "The remaining notes are on the crystal's structure and ground state.", "The magnetic order is undecided, since the lowest states are too close to rank with confidence. DFT often gives a metal weak moments that the real one lacks, so this one's may not be real."]}, "run_times": {"this_property": ["r²SCAN relaxation in a fixed cell, 6 runs (26 atoms, 256 k-points, spin-polarised): from 47 s (2 steps) to 2.5 min (4 steps) on 16 vCPUs (Intel Xeon), summing to 8.3 min."]}}